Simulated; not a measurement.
{"formula": "Ce2Ni3OsSi4", "space_group": "P-4m2", "property": "orbital make-up of the electronic states", "method": {"name": "r²SCAN, with Löwdin's projections of the states", "program": "our DFT code", "known_error": "In our tests on 61 crystals, our DFT code and VASP agreed within 0.05 eV on a centre and 1 point on a share nine times in ten, but another choice of orbitals often changes a share by 10 to 60% of itself, and typically moves a centre by 0.1 eV, or by 0.3 for an early metal's d and 0.7 for a metal's p."}, "notes": ["Our DFT code projects the states on free atoms' orbitals, made orthogonal by Löwdin's method, and our own script averages over energy, so counts and shares are approximate.", "A shell's centre is the mean energy of the middle 80% of its filled states, over all its element's atoms, and its marks are the means around their 10% and 90% points. Its count includes its share of the bonds, so a formally empty shell has one too.", "Energies are from the Fermi level, and states are counted down to −12 eV, or −17 for Ce 5d and Si 3p. A shell may have gaps between its marks, so its centre is a mean and needn't be a level. Weight in a distant band can pull a mark far out, and the centre too.", "Densities of states are of both spins, and are converged to about 5%, except beside narrow peaks and in dips. Those at the Fermi level are averaged over about 0.1 eV, so beside a steep edge they take in its tail.", "The rest of the states lies in shells that aren't named, such as most elements' outer s, or in no orbital, as between the atoms. Most metals' empty p shells aren't projected on, so their neighbours' counts and shares take in part of that weight.", "The d shell of Ce is wide enough to take in part of the neighbours' states, so its weight in the filled states and at the Fermi level can be too high.", "These states are calculated without spin–orbit coupling, which would split Ce 4f and Os 5d.", "The remaining notes are on the crystal's structure and ground state.", "r²SCAN leaves the 4f electron of trivalent Ce at the Fermi level, which can make an insulator a metal. A partly filled 4f shell has several states in r²SCAN, and a calculation can end in one that is up to 0.1 eV per atom above the lowest.", "r²SCAN can give a metal moments that are too large, or that the real one lacks, and can choose the wrong order."], "structure": {"cell": {"a": 4.02, "c": 9.672}, "sites": [["Ce", "2g", 0, 0.5, 0.257], ["Ni", "1a", 0, 0, 0], ["Ni", "2g", 0, 0.5, 0.6211], ["Os", "1b", 0.5, 0.5, 0], ["Si", "1c", 0.5, 0.5, 0.5], ["Si", "1d", 0, 0, 0.5], ["Si", "2g", 0, 0.5, 0.8667]], "relaxed_in": "r²SCAN", "starting_structure": "a calculated one from the Alexandria database"}, "values": {"filled_shells": {"Ce 5d": {"electrons_per_atom": 2.6, "centre_eV": -2.97, "lower_mark_eV": -8.0, "upper_mark_eV": -0.4}, "Ce 4f": {"electrons_per_atom": 1.1, "centre_eV": -0.67, "lower_mark_eV": -2.9, "upper_mark_eV": -0.1}, "Ni 3d": {"electrons_per_atom": 8.8, "centre_eV": -2.47, "lower_mark_eV": -4.0, "upper_mark_eV": -1.3}, "Os 5d": {"electrons_per_atom": 7.2, "centre_eV": -2.92, "lower_mark_eV": -5.6, "upper_mark_eV": -1.0}, "Si 3p": {"electrons_per_atom": 2.8, "centre_eV": -3.55, "lower_mark_eV": -6.5, "upper_mark_eV": -0.9}}, "states_at_the_fermi_level_per_eV_per_atom": 0.49, "mean_states_per_eV_per_atom_in_ranges_from_the_fermi_level": {"−1.5 to 0 eV": 0.74, "−0.3 to 0 eV": 0.71, "0 to 0.3 eV": 0.66, "0 to 1.5 eV": 1.91}, "shares_at_the_fermi_level_percent": {"Ce 4f": 44, "Ce 5d": 18, "Si 3p": 14, "Ni 3d": 12, "Os 5d": 6, "the rest": 6}, "states_at_the_fermi_level_per_eV_per_atom_of_its_element": {"Ce 5d": 0.44, "Ce 4f": 1.07, "Ni 3d": 0.2, "Os 5d": 0.29, "Si 3p": 0.17}}, "ground_state": {"method": "r²SCAN", "program": "our DFT code", "energy_above_hull_meV_per_atom": 0, "magnetic_order": "antiferromagnetic"}, "notes_on_the_results": {"notes": ["Within 1.5 eV of the Fermi level the density of states, per eV and atom and averaged over about 0.1 eV, is highest (4.41) at +1.10 eV. It stays above half of that from +0.88 to +1.28 eV. Within 1.5 eV of the Fermi level it is lowest (0.49) at the Fermi level."]}, "run_times": {"this_property": ["Our DFT code, r²SCAN single point with density of states (40 atoms, 100 k-points, 448-point k-mesh for the density of states, spin-polarised): 6.4 min on 16 vCPUs (Intel Xeon)."]}}